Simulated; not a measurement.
{"formula": "BeAs2", "space_group": "C2/c", "property": "band gap under pressure", "method": {"name": "r²SCAN, from cells of slightly less and more volume with the shape and atoms relaxed, at 0 K", "program": "dft", "known_error": "In our tests of r²SCAN on nine mostly stiff crystals without moments, the gap's dE/d ln V was on average 1.0 eV from the measured one and its dE/dP 7 meV per GPa, though a soft crystal's error per GPa can be many times that."}, "caution": "Some of these results are doubtful; see the notes after them.", "structure": {"cell": {"a": 10.694, "b": 10.692, "c": 8.369, "beta": 108.61}, "sites": [["Be", "8f", 0.0826, 0.1862, 0.0755], ["Be", "8f", 0.17, 0.4389, 0.4242], ["As", "4e", 0, 0.0746, 0.25], ["As", "4e", 0, 0.5503, 0.25], ["As", "8f", 0.0798, 0.3125, 0.5705], ["As", "8f", 0.1691, 0.0627, 0.9273], ["As", "8f", 0.2381, 0.3122, 0.2504]], "relaxed_in": "r²SCAN", "starting_structure": "a guess, made by putting other elements into another crystal's structure, and relaxing or resizing it with learned potentials"}, "values": {"gap_slope_with_pressure_meV_per_GPa": null, "gap_slope_with_log_volume_eV": null, "least_direct_gap_slope_with_log_volume_eV": -0.29, "hydrostatic_bulk_modulus_GPa": 76.8}, "ground_state": {"method": "r²SCAN", "program": "dft", "energy_above_hull_meV_per_atom": 0, "band_gap_eV": 0.63, "magnetic_order": "none"}, "notes_on_the_results": {"notes": ["With 2% less and more volume (steps of 0.02 in ln V), and the shape and atoms relaxed, the pressure changes by +1.60 and −1.47 GPa, which is a bulk modulus of 76.8 GPa. Each 1% of volume changes a by 0.33%, b by 0.33% and c by 0.34%, and the angles too.", "The r²SCAN gap changes by −1 meV when squeezed and by −7 meV when stretched. Those make no single slope, as the bottom of the conduction bands moves to another k-point when squeezed. The squeezed side alone gives a dE/d ln V of 0.06 eV and the stretched side −0.37, and neither counts as a result.", "The least direct gap changes by +4 meV when squeezed and by −7 meV when stretched, so its dE/d ln V is −0.29 eV and its dE/dP is 3.8 meV per GPa.", "A slope of under 1 eV in the volume is within the method's error, so even its sign is unsure.", "The remaining notes are on the crystal's structure and ground state.", "At its size, the gap in r²SCAN is typically 20 to 40% too narrow, by our tests, and can be under half the real one."]}, "run_times": {"this_property": ["r²SCAN relaxation in a fixed cell, 7 runs (24 atoms, 100 k-points): from 16 s (1 step) to 39 s (3 steps) on 16 vCPUs (AMD EPYC), summing to 3.4 min.", "r²SCAN single point with band energies, 3 runs (24 atoms, 48 k-points): from 16 s (bands at 50 k-points) to 20 s (bands at 51 k-points) on 16 vCPUs (AMD EPYC), summing to 53 s.", "Together these used 69 vCPU-minutes."]}}